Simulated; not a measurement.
{"series": "A dangling bond takes a halogen from a molecule (the etchant: SF₆; the atom's end groups: none; the atom's bonds to the solid: 3)", "what_changes": "the surface and its site", "about": "These values are gathered from the members' own records, and the series may have further members that aren't given here. A pair of members is compared in the methods that have both. The methods disagree on it if two put it in opposite orders, each by more than any stated margin, and it's otherwise too close to tell if one is within that margin. Signs are counted likewise. A percentage is null where the mean size is within the margin. Agreement between methods doesn't show that they're right.", "quantities": [{"quantity": "the barrier from the lowest earlier minimum on the surface to the saddle, in eV", "methods_and_checks": ["Plane-wave PAW DFT on slabs in the DFT code, with no zero-point terms. A learned potential proposed the structures, r²SCAN+rVV10 converged them, and any other method is a single point on those. For five abstractions of H from silanes and germane by H or Br atoms in the gas, whose measured activation energies are 0.03 to 0.22 eV, r²SCAN+rVV10 and HSE06-D3(BJ) gave no barrier, and CCSD(T) on r²SCAN+rVV10's paths was 67% too low, so all missed our mark. RPBE has no dispersion term, so can put a state that dispersion binds, as it does a large adsorbed molecule, far too high. The methods' agreement is therefore also counted without it. A value “on a cluster” is a hybrid's on the slab, corrected to the named method on a cluster that is cut from it, and so isn't independent of that hybrid's."], "members": [{"member": "Si(100)-(2×1), with one F on each dimer atom; site 1; (*Si)₂(*SiF)Si", "note": "Its own record lists a doubt.", "r²SCAN+rVV10": 0.54, "CCSD(T) on a cluster": 1.02, "HSE06-D3(BJ)": 0.7, "rev-vdW-DF2": 0.23, "RPBE": 0.13, "ωB97M-V on a cluster": 0.82}, {"member": "Si(111), with one F on each top Si atom; site 1; (*Si)₃Si", "note": "Its own record lists a doubt.", "r²SCAN+rVV10": 0.44, "CCSD(T) on a cluster": 0.97, "HSE06-D3(BJ)": 0.63, "rev-vdW-DF2": 0.15, "RPBE": 0.19, "ωB97M-V on a cluster": 0.75}], "agreement": {"margin": 0.03, "all methods but CCSD(T) on a cluster and RPBE and ωB97M-V on a cluster": {"on_each_member's_sign": {"agree": 2, "disagree": 0}, "on_each_pair's_order": {"agree": 1, "disagree": 0}}, "all methods": {"on_each_member's_sign": {"agree": 2, "disagree": 0}, "on_each_pair's_order": {"agree": 0, "disagree": 1}}, "HSE06-D3(BJ) against r²SCAN+rVV10": {"on_each_member's_sign": {"agree": 2, "disagree": 0}, "on_each_pair's_order": {"agree": 1, "disagree": 0}, "mean_difference": 0.175, "mean_absolute_difference_as_percent_of_the_mean_size": 35.7, "mean_absolute_difference_in_changes_between_members_as_percent_of_their_mean_size": 30.0}, "rev-vdW-DF2 against r²SCAN+rVV10": {"on_each_member's_sign": {"agree": 2, "disagree": 0}, "on_each_pair's_order": {"agree": 1, "disagree": 0}, "mean_difference": -0.3, "mean_absolute_difference_as_percent_of_the_mean_size": 61.2, "mean_absolute_difference_in_changes_between_members_as_percent_of_their_mean_size": 20.0}, "CCSD(T) on a cluster against r²SCAN+rVV10": {"on_each_member's_sign": {"agree": 2, "disagree": 0}, "on_each_pair's_order": {"agree": 1, "disagree": 0}, "mean_difference": 0.505, "mean_absolute_difference_as_percent_of_the_mean_size": 103.1, "mean_absolute_difference_in_changes_between_members_as_percent_of_their_mean_size": 50.0}, "RPBE against r²SCAN+rVV10": {"on_each_member's_sign": {"agree": 2, "disagree": 0}, "on_each_pair's_order": {"agree": 0, "disagree": 1}, "mean_difference": -0.33, "mean_absolute_difference_as_percent_of_the_mean_size": 67.3, "mean_absolute_difference_in_changes_between_members_as_percent_of_their_mean_size": 160.0}, "ωB97M-V on a cluster against r²SCAN+rVV10": {"on_each_member's_sign": {"agree": 2, "disagree": 0}, "on_each_pair's_order": {"agree": 1, "disagree": 0}, "mean_difference": 0.295, "mean_absolute_difference_as_percent_of_the_mean_size": 60.2, "mean_absolute_difference_in_changes_between_members_as_percent_of_their_mean_size": 30.0}}}, {"quantity": "the largest rise on the whole way from the reactants to the products, any desorption included, in eV", "methods_and_checks": ["Plane-wave PAW DFT on slabs in the DFT code, with no zero-point terms. A learned potential proposed the structures, r²SCAN+rVV10 converged them, and any other method is a single point on those. For five abstractions of H from silanes and germane by H or Br atoms in the gas, whose measured activation energies are 0.03 to 0.22 eV, r²SCAN+rVV10 and HSE06-D3(BJ) gave no barrier, and CCSD(T) on r²SCAN+rVV10's paths was 67% too low, so all missed our mark. RPBE has no dispersion term, so can put a state that dispersion binds, as it does a large adsorbed molecule, far too high. The methods' agreement is therefore also counted without it. A value “on a cluster” is a hybrid's on the slab, corrected to the named method on a cluster that is cut from it, and so isn't independent of that hybrid's."], "members": [{"member": "Si(100)-(2×1), with one F on each dimer atom; site 1; (*Si)₂(*SiF)Si", "note": "Its own record lists a doubt.", "r²SCAN+rVV10": 0.54, "CCSD(T) on a cluster": 1.02, "HSE06-D3(BJ)": 0.7, "rev-vdW-DF2": 0.23, "RPBE": 0.36, "ωB97M-V on a cluster": 0.82}, {"member": "Si(111), with one F on each top Si atom; site 1; (*Si)₃Si", "note": "Its own record lists a doubt.", "r²SCAN+rVV10": 0.44, "CCSD(T) on a cluster": 0.97, "HSE06-D3(BJ)": 0.63, "rev-vdW-DF2": 0.15, "RPBE": 0.32, "ωB97M-V on a cluster": 0.75}], "agreement": {"margin": 0.03, "all methods but CCSD(T) on a cluster and RPBE and ωB97M-V on a cluster": {"on_each_member's_sign": {"agree": 2, "disagree": 0}, "on_each_pair's_order": {"agree": 1, "disagree": 0}}, "all methods": {"on_each_member's_sign": {"agree": 2, "disagree": 0}, "on_each_pair's_order": {"agree": 1, "disagree": 0}}, "HSE06-D3(BJ) against r²SCAN+rVV10": {"on_each_member's_sign": {"agree": 2, "disagree": 0}, "on_each_pair's_order": {"agree": 1, "disagree": 0}, "mean_difference": 0.175, "mean_absolute_difference_as_percent_of_the_mean_size": 35.7, "mean_absolute_difference_in_changes_between_members_as_percent_of_their_mean_size": 30.0}, "rev-vdW-DF2 against r²SCAN+rVV10": {"on_each_member's_sign": {"agree": 2, "disagree": 0}, "on_each_pair's_order": {"agree": 1, "disagree": 0}, "mean_difference": -0.3, "mean_absolute_difference_as_percent_of_the_mean_size": 61.2, "mean_absolute_difference_in_changes_between_members_as_percent_of_their_mean_size": 20.0}, "CCSD(T) on a cluster against r²SCAN+rVV10": {"on_each_member's_sign": {"agree": 2, "disagree": 0}, "on_each_pair's_order": {"agree": 1, "disagree": 0}, "mean_difference": 0.505, "mean_absolute_difference_as_percent_of_the_mean_size": 103.1, "mean_absolute_difference_in_changes_between_members_as_percent_of_their_mean_size": 50.0}, "RPBE against r²SCAN+rVV10": {"on_each_member's_sign": {"agree": 2, "disagree": 0}, "on_each_pair's_order": {"agree": 1, "disagree": 0}, "mean_difference": -0.15, "mean_absolute_difference_as_percent_of_the_mean_size": 30.6, "mean_absolute_difference_in_changes_between_members_as_percent_of_their_mean_size": 60.0}, "ωB97M-V on a cluster against r²SCAN+rVV10": {"on_each_member's_sign": {"agree": 2, "disagree": 0}, "on_each_pair's_order": {"agree": 1, "disagree": 0}, "mean_difference": 0.295, "mean_absolute_difference_as_percent_of_the_mean_size": 60.2, "mean_absolute_difference_in_changes_between_members_as_percent_of_their_mean_size": 30.0}}}, {"quantity": "the saddle's energy from the gas, in eV", "methods_and_checks": ["Plane-wave PAW DFT on slabs in the DFT code, with no zero-point terms. A learned potential proposed the structures, r²SCAN+rVV10 converged them, and any other method is a single point on those. For five abstractions of H from silanes and germane by H or Br atoms in the gas, whose measured activation energies are 0.03 to 0.22 eV, r²SCAN+rVV10 and HSE06-D3(BJ) gave no barrier, and CCSD(T) on r²SCAN+rVV10's paths was 67% too low, so all missed our mark. RPBE has no dispersion term, so can put a state that dispersion binds, as it does a large adsorbed molecule, far too high. The methods' agreement is therefore also counted without it. A value “on a cluster” is a hybrid's on the slab, corrected to the named method on a cluster that is cut from it, and so isn't independent of that hybrid's."], "members": [{"member": "Si(100)-(2×1), with one F on each dimer atom; site 1; (*Si)₂(*SiF)Si", "note": "Its own record lists a doubt.", "r²SCAN+rVV10": 0.23, "CCSD(T) on a cluster": 0.79, "HSE06-D3(BJ)": 0.45, "rev-vdW-DF2": 0.02, "RPBE": 0.36, "ωB97M-V on a cluster": 0.6}, {"member": "Si(111), with one F on each top Si atom; site 1; (*Si)₃Si", "note": "Its own record lists a doubt.", "r²SCAN+rVV10": 0.22, "CCSD(T) on a cluster": 0.8, "HSE06-D3(BJ)": 0.44, "rev-vdW-DF2": -0.01, "RPBE": 0.32, "ωB97M-V on a cluster": 0.58}], "agreement": {"margin": 0.03, "all methods but CCSD(T) on a cluster and RPBE and ωB97M-V on a cluster": {"on_each_member's_sign": {"agree": 0, "disagree": 0, "too_close_to_tell": 2}, "on_each_pair's_order": {"agree": 0, "disagree": 0, "too_close_to_tell": 1}}, "all methods": {"on_each_member's_sign": {"agree": 0, "disagree": 0, "too_close_to_tell": 2}, "on_each_pair's_order": {"agree": 0, "disagree": 0, "too_close_to_tell": 1}}, "HSE06-D3(BJ) against r²SCAN+rVV10": {"on_each_member's_sign": {"agree": 2, "disagree": 0}, "on_each_pair's_order": {"agree": 0, "disagree": 0, "too_close_to_tell": 1}, "mean_difference": 0.22, "mean_absolute_difference_as_percent_of_the_mean_size": 97.8, "mean_absolute_difference_in_changes_between_members_as_percent_of_their_mean_size": null}, "rev-vdW-DF2 against r²SCAN+rVV10": {"on_each_member's_sign": {"agree": 0, "disagree": 0, "too_close_to_tell": 2}, "on_each_pair's_order": {"agree": 0, "disagree": 0, "too_close_to_tell": 1}, "mean_difference": -0.22, "mean_absolute_difference_as_percent_of_the_mean_size": 97.8, "mean_absolute_difference_in_changes_between_members_as_percent_of_their_mean_size": null}, "CCSD(T) on a cluster against r²SCAN+rVV10": {"on_each_member's_sign": {"agree": 2, "disagree": 0}, "on_each_pair's_order": {"agree": 0, "disagree": 0, "too_close_to_tell": 1}, "mean_difference": 0.57, "mean_absolute_difference_as_percent_of_the_mean_size": 253.3, "mean_absolute_difference_in_changes_between_members_as_percent_of_their_mean_size": null}, "RPBE against r²SCAN+rVV10": {"on_each_member's_sign": {"agree": 2, "disagree": 0}, "on_each_pair's_order": {"agree": 0, "disagree": 0, "too_close_to_tell": 1}, "mean_difference": 0.115, "mean_absolute_difference_as_percent_of_the_mean_size": 51.1, "mean_absolute_difference_in_changes_between_members_as_percent_of_their_mean_size": null}, "ωB97M-V on a cluster against r²SCAN+rVV10": {"on_each_member's_sign": {"agree": 2, "disagree": 0}, "on_each_pair's_order": {"agree": 0, "disagree": 0, "too_close_to_tell": 1}, "mean_difference": 0.365, "mean_absolute_difference_as_percent_of_the_mean_size": 162.2, "mean_absolute_difference_in_changes_between_members_as_percent_of_their_mean_size": null}}}, {"quantity": "the adsorption energy, in eV", "methods_and_checks": ["Plane-wave PAW DFT on slabs in the DFT code, with no zero-point terms. A learned potential proposed the structures, r²SCAN+rVV10 converged them, and any other method is a single point on those. For five abstractions of H from silanes and germane by H or Br atoms in the gas, whose measured activation energies are 0.03 to 0.22 eV, r²SCAN+rVV10 and HSE06-D3(BJ) gave no barrier, and CCSD(T) on r²SCAN+rVV10's paths was 67% too low, so all missed our mark. RPBE has no dispersion term, so can put a state that dispersion binds, as it does a large adsorbed molecule, far too high. The methods' agreement is therefore also counted without it. A value “on a cluster” is a hybrid's on the slab, corrected to the named method on a cluster that is cut from it, and so isn't independent of that hybrid's."], "members": [{"member": "Si(100)-(2×1), with one F on each dimer atom; site 1; (*Si)₂(*SiF)Si", "note": "Its own record lists a doubt.", "r²SCAN+rVV10": -0.31, "CCSD(T) on a cluster": -0.22, "HSE06-D3(BJ)": -0.24, "rev-vdW-DF2": -0.22, "RPBE": 0.23, "ωB97M-V on a cluster": -0.23}, {"member": "Si(111), with one F on each top Si atom; site 1; (*Si)₃Si", "note": "Its own record lists a doubt.", "r²SCAN+rVV10": -0.22, "CCSD(T) on a cluster": -0.17, "HSE06-D3(BJ)": -0.19, "rev-vdW-DF2": -0.16, "RPBE": 0.13, "ωB97M-V on a cluster": -0.17}], "agreement": {"margin": 0.03, "all methods but CCSD(T) on a cluster and RPBE and ωB97M-V on a cluster": {"on_each_member's_sign": {"agree": 2, "disagree": 0}, "on_each_pair's_order": {"agree": 1, "disagree": 0}}, "all methods": {"on_each_member's_sign": {"agree": 0, "disagree": 2}, "on_each_pair's_order": {"agree": 0, "disagree": 1}}, "HSE06-D3(BJ) against r²SCAN+rVV10": {"on_each_member's_sign": {"agree": 2, "disagree": 0}, "on_each_pair's_order": {"agree": 1, "disagree": 0}, "mean_difference": 0.05, "mean_absolute_difference_as_percent_of_the_mean_size": 18.9, "mean_absolute_difference_in_changes_between_members_as_percent_of_their_mean_size": 44.4}, "rev-vdW-DF2 against r²SCAN+rVV10": {"on_each_member's_sign": {"agree": 2, "disagree": 0}, "on_each_pair's_order": {"agree": 1, "disagree": 0}, "mean_difference": 0.075, "mean_absolute_difference_as_percent_of_the_mean_size": 28.3, "mean_absolute_difference_in_changes_between_members_as_percent_of_their_mean_size": 33.3}, "CCSD(T) on a cluster against r²SCAN+rVV10": {"on_each_member's_sign": {"agree": 2, "disagree": 0}, "on_each_pair's_order": {"agree": 1, "disagree": 0}, "mean_difference": 0.07, "mean_absolute_difference_as_percent_of_the_mean_size": 26.4, "mean_absolute_difference_in_changes_between_members_as_percent_of_their_mean_size": 44.4}, "RPBE against r²SCAN+rVV10": {"on_each_member's_sign": {"agree": 0, "disagree": 2}, "on_each_pair's_order": {"agree": 0, "disagree": 1}, "mean_difference": 0.445, "mean_absolute_difference_as_percent_of_the_mean_size": 167.9, "mean_absolute_difference_in_changes_between_members_as_percent_of_their_mean_size": 211.1}, "ωB97M-V on a cluster against r²SCAN+rVV10": {"on_each_member's_sign": {"agree": 2, "disagree": 0}, "on_each_pair's_order": {"agree": 1, "disagree": 0}, "mean_difference": 0.065, "mean_absolute_difference_as_percent_of_the_mean_size": 24.5, "mean_absolute_difference_in_changes_between_members_as_percent_of_their_mean_size": 33.3}}}, {"quantity": "the reaction energy, in eV", "methods_and_checks": ["Plane-wave PAW DFT on slabs in the DFT code, with no zero-point terms. A learned potential proposed the structures, r²SCAN+rVV10 converged them, and any other method is a single point on those. For five abstractions of H from silanes and germane by H or Br atoms in the gas, whose measured activation energies are 0.03 to 0.22 eV, r²SCAN+rVV10 and HSE06-D3(BJ) gave no barrier, and CCSD(T) on r²SCAN+rVV10's paths was 67% too low, so all missed our mark. RPBE has no dispersion term, so can put a state that dispersion binds, as it does a large adsorbed molecule, far too high. The methods' agreement is therefore also counted without it. A value “on a cluster” is a hybrid's on the slab, corrected to the named method on a cluster that is cut from it, and so isn't independent of that hybrid's."], "members": [{"member": "Si(100)-(2×1), with one F on each dimer atom; site 1; (*Si)₂(*SiF)Si", "note": "Its own record lists a doubt.", "r²SCAN+rVV10": -1.35, "CCSD(T) on a cluster": -1.14, "HSE06-D3(BJ)": -1.23, "rev-vdW-DF2": -1.52, "RPBE": -1.64, "ωB97M-V on a cluster": -1.28}, {"member": "Si(111), with one F on each top Si atom; site 1; (*Si)₃Si", "note": "Its own record lists a doubt.", "r²SCAN+rVV10": -1.36, "CCSD(T) on a cluster": -1.14, "HSE06-D3(BJ)": -1.23, "rev-vdW-DF2": -1.54, "RPBE": -1.64, "ωB97M-V on a cluster": -1.28}], "agreement": {"margin": 0.03, "all methods but CCSD(T) on a cluster and RPBE and ωB97M-V on a cluster": {"on_each_member's_sign": {"agree": 2, "disagree": 0}, "on_each_pair's_order": {"agree": 0, "disagree": 0, "too_close_to_tell": 1}}, "all methods": {"on_each_member's_sign": {"agree": 2, "disagree": 0}, "on_each_pair's_order": {"agree": 0, "disagree": 0, "too_close_to_tell": 1}}, "HSE06-D3(BJ) against r²SCAN+rVV10": {"on_each_member's_sign": {"agree": 2, "disagree": 0}, "on_each_pair's_order": {"agree": 0, "disagree": 0, "too_close_to_tell": 1}, "mean_difference": 0.125, "mean_absolute_difference_as_percent_of_the_mean_size": 9.2, "mean_absolute_difference_in_changes_between_members_as_percent_of_their_mean_size": null}, "rev-vdW-DF2 against r²SCAN+rVV10": {"on_each_member's_sign": {"agree": 2, "disagree": 0}, "on_each_pair's_order": {"agree": 0, "disagree": 0, "too_close_to_tell": 1}, "mean_difference": -0.175, "mean_absolute_difference_as_percent_of_the_mean_size": 12.9, "mean_absolute_difference_in_changes_between_members_as_percent_of_their_mean_size": null}, "CCSD(T) on a cluster against r²SCAN+rVV10": {"on_each_member's_sign": {"agree": 2, "disagree": 0}, "on_each_pair's_order": {"agree": 0, "disagree": 0, "too_close_to_tell": 1}, "mean_difference": 0.215, "mean_absolute_difference_as_percent_of_the_mean_size": 15.9, "mean_absolute_difference_in_changes_between_members_as_percent_of_their_mean_size": null}, "RPBE against r²SCAN+rVV10": {"on_each_member's_sign": {"agree": 2, "disagree": 0}, "on_each_pair's_order": {"agree": 0, "disagree": 0, "too_close_to_tell": 1}, "mean_difference": -0.285, "mean_absolute_difference_as_percent_of_the_mean_size": 21.0, "mean_absolute_difference_in_changes_between_members_as_percent_of_their_mean_size": null}, "ωB97M-V on a cluster against r²SCAN+rVV10": {"on_each_member's_sign": {"agree": 2, "disagree": 0}, "on_each_pair's_order": {"agree": 0, "disagree": 0, "too_close_to_tell": 1}, "mean_difference": 0.075, "mean_absolute_difference_as_percent_of_the_mean_size": 5.5, "mean_absolute_difference_in_changes_between_members_as_percent_of_their_mean_size": null}}}]}